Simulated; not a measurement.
{"formula": "La2AlVO6", "space_group": "P2_1/c", "property": "lattice thermal conductivity", "of": {"temperature_K": 300}, "method": {"name": "the phonons' Boltzmann equation with three-phonon, four-phonon and isotope scattering but none by spins, and wave-like tunnelling between branches, on forces from r²SCAN+U", "program": "The DFT code, phono3py 4.13 and FourPhonon 1.3, with our own scripts for the force constants", "known_error": "Our test against measurement left out runs that failed such a check."}, "notes": ["The crystal is taken as perfectly ordered, and any mixing of its elements on one kind of site, as in a solid solution, would usually lower the conductivity, and greatly if their masses differ widely.", "The forces are those of the antiferromagnetic state that was calculated, at 0 K. Heat that the spins carry is left out, and so is their scattering of phonons. That scattering would lower the lattice's part, above all where the spins are disordered. In our test at 300 K, MnF₂, MnO and MnTe, and NiO and Fe₂O₃ with a U, came out at 0.7 to 1.4 times their measured conductivities, but Cr₂O₃ at 3.4 times.", "An element's sites are numbered in the order in which the structure lists them.", "Wavevectors q are in the reciprocal axes of the conventional cell.", "The remaining notes are on the crystal's structure and ground state.", "In our tests on oxides, the gap in r²SCAN with a U missed measured ones by 0.5 eV on average, and was about as often too wide as too narrow.", "r²SCAN+U can choose the wrong magnetic order, or give one to a crystal that really has none."], "caution": "Some of these results are doubtful; see the notes after them.", "structure": {"cell": {"a": 5.454, "b": 5.414, "c": 9.53, "beta": 124.85}, "sites": [["La", "4e", 0.2469, 0.0123, 0.7497], ["Al", "2a", 0, 0, 0], ["V", "2d", 0.5, 0, 0.5], ["O", "4e", 0.1974, 0.2394, 0.4672], ["O", "4e", 0.2266, 0.7302, 0.4669], ["O", "4e", 0.3028, 0.0043, 0.2398]], "relaxed_in": "r²SCAN+U (U = 1 eV on V)", "starting_structure": "a calculated one from the Alexandria database"}, "values": {"conductivity_W_per_m_K": null}, "ground_state": {"method": "r²SCAN+U", "program": "dft", "energy_above_hull_meV_per_atom": 9, "magnetic_order": "antiferromagnetic"}, "notes_on_the_results": {"notes": ["Those differ slightly, which adds to the error of any difference between the runs, and can by itself fail a check.", "The conductivity isn't settled, since the fitted force constants miss the cubic forces by 33.5%, where the limit is 25%. That is a failure of the fit, which in a magnet or a metal can come of the electrons changing their state as the atoms move.", "The solution itself came to 4.86 W/(m K), as a mean over directions. That and the figures below may be far off, and count as no values. The force constants were fitted to the forces in 70 randomly displaced supercells, with Born charges found by perturbation theory with PBEsol+U, on the crystal as relaxed in that, with a U of 2.4 eV on V.", "By direction, the solution came to 5.20 W/(m K) along a, 5.55 along b and 4.09 along c, and its principal values are 3.80, 5.22 and 5.55. The lowest lies 8° from the normal to a and b.", "The heat capacity is 2.79 MJ/(m³ K). In displacements as large as classical thermal motion's, the cubic forces are 14% of the harmonic ones. The strongest bonds set that figure, which says little of a loosely held atom. Over all the modes, most of which carry little heat, the phonons' widths are on average 2.4% of their frequencies. Four-phonon collisions make 5% of the scattering of those that carry the heat.", "Half of the heat is carried by phonons below 77 cm⁻¹, and nine tenths below 382, in a spectrum that reaches 750. Half is carried by free paths of over 17 nm, in modes that hold 1.4% of the heat capacity. Half is carried by phonons that are faster than 2.9 km/s, and half by those that live longer than 5.7 ps. These medians follow whichever modes still carry the heat, so more scattering can raise them.", "By frequency, in steps of 50 cm⁻¹ from zero, the shares of the heat are 25, 37, 7, 5, 6, 5, 3, 3, 3 and 2%, with 4% above 500. By branch, counted from the lowest at each wavevector, the first 6 carry 21, 23, 5, 7, 6 and 2%, and the other 54 together 35%.", "These are the 8 modes with the largest shares of the heat on this mesh of 405 wavevectors, each with its number of equivalent wavevectors, its frequency, speed and lifetime, and their joint share: branch 2 at q = (0, 1/9, 0), ×2, 26 cm⁻¹, 3.8 km/s, 52 ps, 2.6%; branch 2 at q = (0, 1/9, 1/5), ×4, 42 cm⁻¹, 3.7 km/s, 23 ps, 2.1%; branch 2 at q = (0, 0, 1/5), ×2, 32 cm⁻¹, 3.7 km/s, 35 ps, 1.9%; branch 2 at q = (1/9, 0, −1/5), ×2, 26 cm⁻¹, 3.7 km/s, 35 ps, 1.9%; branch 1 at q = (1/9, 1/9, −1/5), ×4, 35 cm⁻¹, 3.5 km/s, 20 ps, 1.6%; branch 4 at q = (1/9, 1/9, 0), ×4, 73 cm⁻¹, 5.6 km/s, 7.6 ps, 1.6%; branch 2 at q = (1/9, 1/9, −1/5), ×4, 41 cm⁻¹, 3.7 km/s, 18 ps, 1.6%; branch 1 at q = (1/9, 1/9, 0), ×4, 35 cm⁻¹, 3.3 km/s, 21 ps, 1.6%. The modes nearest Γ also stand for the longer waves that the mesh misses, so their shares, and those of the lowest frequencies, depend on the mesh.", "It would be 5% higher without four-phonon scattering, the same with one isotope of each element, and 2% lower by relaxation times, which treat every collision as resisting the flow. Tunnelling between modes gives 13% of it, or 0.65 W/(m K), which is left out of the shares of the heat above. Our own correction for the longest sound waves, which phono3py's mesh samples poorly, gives 11% of the conductivity. In grains of 100 nm, whose walls scatter every phonon, it is 3.94 W/(m K), or 81% as much. That includes 0.65 W/(m K) of tunnelling, which was calculated again with the walls' scattering added to the modes' widths. Of the heat in those grains, tunnelling aside, half is carried below 95 cm⁻¹ and nine tenths below 416, and the lowest three branches carry 41%. With tunnelling, the conductivity within such a grain is 4.15 W/(m K) along a, 4.54 along b and 3.37 along c. Tunnelling isn't calculated again for the mean values without four-phonon scattering and with one isotope of each element, but is held at 0.65 W/(m K).", "By the fitted force constants, the lowest optical mode at Γ is 47 cm⁻¹, moving the atoms mostly along b, with 71% of its kinetic energy on La and 29% on O (14% on O1 and 14% on O2); and the lowest mode of the waves that double the cell, at q = (0, 0, 1/2), is 50 cm⁻¹, moving the atoms mostly along b, with 73% of its kinetic energy on La and 24% on O (12% on O2 and 12% on O1). A mode can be low because its atoms are heavy, so these shares needn't show which atom is held most loosely.", "A separate calculation of its harmonic spectrum, by frozen waves, found no imaginary mode at its own wavevectors."]}, "run_times": {"this_property": ["Drawing of randomly displaced supercells: 3 s on 4 vCPUs (AMD EPYC).", "r²SCAN+U single point, 72 runs (spin-polarised): from 43 s (60 atoms, 12 k-points) to 9.6 min (80 atoms, 12 k-points) on 16 vCPUs (AMD EPYC), summing to 3.5 h.", "r²SCAN+U single point, with its SCF unconverged, 2 runs (80 atoms, 12 k-points, spin-polarised): 12 min each on 16 vCPUs (AMD EPYC).", "r²SCAN+U single point, 2 runs (80 atoms, 12 k-points, spin-polarised): 15 to 30 min each on 32 vCPUs (Intel Xeon).", "PBEsol+U single point, 4 runs (20 atoms, spin-polarised): from 11 s (24 k-points, light settings) to 24 s (36 k-points) on 4 vCPUs (AMD EPYC), summing to 66 s.", "PBEsol+U single point (20 atoms, 200 k-points, spin-polarised): 36 s on 16 vCPUs (AMD EPYC).", "PBEsol+U search for the lowest filling of the orbitals, 2 runs (20 atoms, 12 k-points, spin-polarised, light settings): 14 to 75 s each on 4 vCPUs (AMD EPYC).", "PBEsol+U relaxation (20 atoms, 36 k-points, spin-polarised, 10 steps): 34 s on 16 vCPUs (AMD EPYC).", "PBEsol+U single point with band energies, 2 runs (20 atoms, 200 k-points, spin-polarised): 25 s (bands at 14 k-points) and 42 s (bands at 152 k-points) on 16 vCPUs (AMD EPYC).", "PBEsol+U DFPT permittivity and Born charges with their ground state (20 atoms, 96 k-points, further k-points of its own for the field's response, spin-polarised): 3.8 min on 16 vCPUs (AMD EPYC).", "phono3py and FourPhonon, phonon Boltzmann transport with three-phonon scattering and randomly sampled four-phonon processes, after a fit of force constants to given forces (20 atoms, 405 three-phonon q-points): 6.5 min on 16 vCPUs (AMD EPYC).", "Together these used 89 vCPU-hours."]}}